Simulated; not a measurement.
{"formula": "Ti5FeCo4", "space_group": "P4/mmm", "property": "magnetic ground state among collinear orders", "method": {"name": "r²SCAN", "program": "dft", "known_error": "On metals of V to Ni other than oxides and halides in our tests, it told rightly whether a magnet has a net moment or is an antiferromagnet in 82 of 96, made strong magnets' net moments 14% too large on average, and gave moments to 13 of 22 that have no magnetic order. Its competing phases and elements may have used any of our builds. Put on one zero, their energies agreed within 0.13 meV per atom in nine of ten, but about one magnetic run in fifty ended in another state."}, "notes": ["The moments are spins alone, and a site's is that within a sphere whose radius is about 0.4 of its atom's shortest bond.", "A label such as Ti1 counts that element's sites, in the structure's order.", "The polarisation is averaged over about 0.1 eV.", "Moments that are too large can reverse the polarisation's sign, as they do in iron.", "r²SCAN puts the magnetic metals Cr, Fe and Co too low in energy beside many of their compounds, so one that has been made can seem unstable, most of all where that element is among its competing phases.", "In our tests r²SCAN made most magnetic metals' net moments too large, a few by over half. A weak moment can be several times too large, and even a large one may not be real."], "caution": "Some of these results are doubtful; see the notes after them.", "values": {"magnetic_order": "ferrimagnetic", "kind_of_order_is_decided_in_this_method": true, "net_moment_μB_per_formula_unit": 3.62, "magnetisation_T": 0.32, "site_moments_μB": {"Ti1": -0.28, "Ti2": -0.31, "Ti3": -0.52, "Fe": 1.47, "Co1": 1.4, "Co2": 1.37}, "spin_polarisation_at_fermi_level_percent": 64, "list_of_orders": [{"order": "the ground state's order (spins opposed in all of the Fe–Ti3 pairs at 2.57 Å, all of the Co2–Ti3 pairs at 2.61 Å, none of the Co1–Co2 pairs at 2.97 Å and none of the Co1–Co1 pairs at 2.99 Å)", "energy_meV_per_magnetic_atom": 0}, {"order": "spins opposed in all of the Fe–Ti3 pairs at 2.57 Å, all of the Co2–Ti3 pairs at 2.61 Å, none of the Co1–Co2 pairs at 2.97 Å and 1/5 of the Co1–Co1 pairs at 2.99 Å", "energy_meV_per_magnetic_atom": 17.7}, {"order": "Co opposed to Fe (spins opposed in all of the Fe–Ti3 pairs at 2.57 Å, none of the Co2–Ti3 pairs at 2.61 Å, none of the Co1–Co2 pairs at 2.97 Å and none of the Co1–Co1 pairs at 2.99 Å) (0.2 μB on Ti and 1.2 μB on Fe)", "energy_meV_per_magnetic_atom": 23}, {"order": "Co opposed to Fe (spins opposed in all of the Fe–Ti3 pairs at 2.57 Å, none of the Co2–Ti3 pairs at 2.61 Å, none of the Co1–Co2 pairs at 2.97 Å and none of the Co1–Co1 pairs at 2.99 Å) (0.2 μB on Ti and 1.1 μB on Fe)", "energy_meV_per_magnetic_atom": 23}]}, "structure": {"cell": {"a": 2.987, "c": 14.921}, "sites": [["Ti", "1a", 0, 0, 0], ["Ti", "2g", 0, 0, 0.2006], ["Ti", "2g", 0, 0, 0.402], ["Fe", "1d", 0.5, 0.5, 0.5], ["Co", "2h", 0.5, 0.5, 0.0999], ["Co", "2h", 0.5, 0.5, 0.299]], "relaxed_in": "r²SCAN", "starting_structure": "a calculated one from the Alexandria database"}, "ground_state": {"method": "r²SCAN", "program": "dft", "energy_above_hull_meV_per_atom": 3}, "notes_on_the_results": {"notes": ["By their coarse meshes of k-points, the list's energies can be several meV off.", "This is the lowest state found from 63 collinear starts. The list's distances and energies, per Fe or Co atom, are from rougher runs with fewer k-points, on the structure relaxed from parallel spins. Some spins of a parallel start turned over by themselves, so there is no relaxed parallel state to compare with. The list leaves out further states, from +33 up."]}}